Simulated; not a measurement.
{"formula": "YTaPt2Sn2", "space_group": "Pmn2_1", "property": "refractive index and optical absorption", "method": {"name": "r²SCAN by independent particles, moved to HSE06's gap, without excitons, local fields, phonons or spin–orbit coupling", "program": "dft", "known_error": "In our tests on 54 crystals with direct gaps over 1.2 eV, it missed the refractive index measured below the gap by 3% on average, while Abbe numbers were about a quarter too high, and absorption near the edge was often only half the measured."}, "notes": ["If p, d or f levels of Pt form a band edge, spin–orbit coupling mixes them, which can brighten a weak or forbidden transition, though not one that parity forbids, and can shrink the spread between polarisations.", "The onsets share the error of HSE06's gap. In our tests on nine compounds of Pd, Pt or Ir without moments, none an oxide, fluoride or chloride, HSE06 missed the measured gap by 0.3 eV on average, either way.", "The remaining notes are on the crystal's structure and ground state.", "In an intermetallic compound, boride, carbide or silicide of a transition metal, the gap in r²SCAN can be too wide as well as too narrow.", "With spin–orbit coupling a gap in r²SCAN is usually too narrow, so it needn't be nearer the real one than the gap without."], "caution": "Some of these results are doubtful; see the notes after them.", "values": {"refractive_index_at_long_wavelengths": 4.01, "electronic_permittivity": 16.1, "refractive_index_at_589_nm": 5.68, "refractive_index_at_589_nm_by_polarisation": {"along a": 5.45, "along b": 5.75, "along c": 5.83}, "birefringence_at_long_wavelengths": 0.011, "birefringence_at_589_nm": 0.39, "abbe_number": null, "onset_of_direct_absorption_at_1_per_μm_eV": 1.65, "onset_above_band_gap_eV": 0.58, "onset_of_direct_absorption_at_10_per_μm_eV": 1.97, "direct_absorption_at_589_nm_per_μm": 28, "efficiency_of_an_ideal_solar_cell_0.5_μm_thick_by_direct_absorption_percent": 17.7}, "structure": {"cell": {"a": 4.513, "b": 9.075, "c": 6.421}, "sites": [["Y", "2a", 0, 0.1226, 0], ["Ta", "2a", 0, 0.6216, 0.0079], ["Pt", "2a", 0, 0.391, 0.2704], ["Pt", "2a", 0, 0.8526, 0.2345], ["Sn", "2a", 0, 0.1294, 0.4931], ["Sn", "2a", 0, 0.6254, 0.5202]], "relaxed_in": "r²SCAN", "starting_structure": "a calculated one from the Open Quantum Materials Database"}, "ground_state": {"method": "r²SCAN", "program": "dft", "energy_above_hull_meV_per_atom": 0, "magnetic_order": "none"}, "notes_on_the_results": {"notes": ["Every transition is moved up by 0.20 eV, which makes the least direct gap 1.22 eV, as in HSE06. The band gap in HSE06 is 1.07 eV, and without phonons nothing is absorbed between the two.", "The transition across r²SCAN's least direct gap, at Γ, is forbidden or nearly so: its Kane energy 2|p|²/m is under 0.01 eV. The first transition at that point whose mean Kane energy is 1 eV or more lies 0.93 eV higher.", "Direct absorption that is under 1 per μm, but can still matter in a thick piece, begins at the least direct gap of 1.22 eV.", "Some polarisation reaches 1 per μm at 1.55 eV, and at 1.79 eV all of them do, a spread of 0.24 eV. By axis, it is first reached at 1.55 eV along a, 1.79 eV along b and 1.74 eV along c.", "Up to 8 eV, the mean ε₂, smoothed by 0.1 eV, has a peak of 28 at 2.7 eV.", "Light of 589 nm lies above the direct gap, so the index there is the real part of a complex one, which we haven't tested and which can change fast with the wavelength. The mean index doesn't rise from 656 nm to 486, where it is 5.41 and 5.33, so it has no Abbe number.", "Sunlight (AM1.5G) offers 45.0 mA/cm² above the band gap of 1.07 eV, of which a film 500 nm thick on a mirror, with no reflection at its front, absorbs 25.3 by direct transitions. With only the radiative loss of a perfect absorber with that gap, a film's efficiency would be 17.7%.", "Spin–orbit coupling, which is left out, narrows the least direct gap by 0.08 eV, and may move the onsets by as much."]}, "run_times": {"this_property": ["HSE06 single point with band energies (12 atoms, 72 k-points, bands at 3 k-points): 38 s on 16 vCPUs (AMD EPYC).", "r²SCAN single point with independent-particle optics (12 atoms, 120 k-points, 60-point k-mesh for the optics, 178 bands, k·p interpolation between the k-points): 2.2 min on 4 vCPUs (AMD EPYC).", "r²SCAN single point with independent-particle optics (12 atoms, 120 k-points, 1 k-point for the optics, 58 empty bands): 50 s on 4 vCPUs (AMD EPYC).", "Together these used 22 vCPU-minutes."]}}